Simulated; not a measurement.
{"formula": "CoSb3", "space_group": "Im-3", "property": "the elastic constants, and the bulk, shear and Young's moduli", "method": {"name": "small strains, starting from the crystal as relaxed in rev-vdW-DF2", "program": "VASP 6.6.1", "run_in": "rev-vdW-DF2", "as_run": ["VASP strained the relaxed crystal, in rev-vdW-DF2."], "in_general": "The cell is strained slightly along each independent direction, its atoms are relaxed, and the elastic constants are read from the stresses, in the ground state's own method and magnetic order. The moduli are Hill's means for a dense polycrystal at 0 K. They say how a perfect crystal gives at first, and nothing of when it yields or breaks. Our DFT code, VASP or ABINIT gives the forces and stresses, and our own scripts fit the constants to them. Outside our DFT code they also relax the atoms, and they correct VASP's stress for its cutoff."}, "notes": ["VASP strained the relaxed crystal, in rev-vdW-DF2."], "structure": {"cell": {"a": 9.079}, "sites": [["Co", "8c", 0.25, 0.25, 0.25], ["Sb", "24g", 0, 0.1592, 0.3332]], "relaxed_in": "rev-vdW-DF2", "starting_structure": "a measured one from the Crystallography Open Database"}, "values": {"bulk_modulus_in_GPa": 88, "shear_modulus_in_GPa": 59, "Young's_modulus_in_GPa": 145}, "notes_on_the_results": {"notes": ["Elastic constants in GPa (atoms relaxed under strains of about 1%): C₁₁ = 188, C₁₂ = 37.8, C₄₄ = 50.2.", "A polycrystal, by Hill's mean: bulk modulus 88.0 GPa, shear modulus 59.1 GPa, Young's modulus 145 GPa, Poisson's ratio 0.23."]}, "run_times": {"this_calculation": ["The learned potential PET-OMat, finite-difference Hessian to precondition DFT's relaxation, 2 runs (16 atoms): 10 s each on 4 vCPUs (AMD EPYC).", "VASP, rev-vdW-DF2 relaxation in a fixed cell for the elastic constants, 2 runs (16 atoms, 8×8×8 k-mesh): 50 min (3 steps) and 2.4 h (7 steps) on 32 vCPUs (AMD EPYC).", "Together these used 102 vCPU-hours."]}}